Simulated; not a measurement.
{"formula": "YScO2Se", "space_group": "P2_1/m", "property": "point defect", "of": {"defect": "Zr on Sc's site"}, "method": {"name": "DD-RSH-CAM supercell at one k-point, with the atoms held where r²SCAN left them after a search in PBEsol, and corrected for its size", "program": "VASP 6.6.1, with our DFT code for the band gap and the permittivities, and pydefect 0.10.1 for the correction", "known_error": "Seventeen donors' levels were 0.19 eV from measured ones on average, but the six deeper than 0.1 eV were 0.4 off and the worst 1.7."}, "notes": ["Charges from +1 to −1 were calculated, in a supercell of 60 atoms whose images lie 10.1 Å apart. There, at one mean-value k-point, away from Γ, VASP relaxed ten defect structures with PBEsol, and then, with r²SCAN, the best at each charge that the defect held. A relaxation stops, often at its first step in the second functional, once it is predicted to gain under 4 meV more in the first or 8 meV in the second, and that gain is counted. One that runs out of steps may have up to 50 meV left. The size correction (after Kumagai and Oba) uses a static permittivity of 11 to 21 by axis.", "Only the nearest neighbours are listed, so longer bonds may be left out.", "In our tests on nine oxides of Zn, Cd or main-group metals, DD-RSH-CAM's gap was always wider than the measured one, by 0.7 eV on average. So this gap may be too wide, and levels may lie nearer one edge or both than is given.", "The remaining notes are on the crystal's structure and ground state.", "The gap in r²SCAN is typically 20 to 30% too narrow, by our tests."], "caution": "Some of these results are doubtful; see the notes after them.", "values": {"host_band_gap_eV": 3.83, "stable_charges": [1, 0], "further_charges_may_be_stable": true, "transition_levels": [{"charges": "+1/0", "above_valence_band_eV": 3.39, "below_conduction_band_eV": 0.44}]}, "structure": {"cell": {"a": 6.378, "b": 3.935, "c": 7.322, "beta": 110.66}, "sites": [["Y", "2e", 0.1879, 0.25, 0.4343], ["Sc", "2e", 0.1562, 0.25, 0.9269], ["O", "2e", 0.9691, 0.25, 0.1038], ["O", "2e", 0.9861, 0.25, 0.6333], ["Se", "2e", 0.5328, 0.25, 0.2551]], "relaxed_in": "r²SCAN", "starting_structure": "a calculated one from the Alexandria database"}, "ground_state": {"method": "r²SCAN", "program": "our DFT code", "energy_above_hull_meV_per_atom": 5, "magnetic_order": "none"}, "notes_on_the_results": {"notes": ["VASP then ran DD-RSH-CAM on two of the defect's structures and on the perfect cell, with the atoms held. Those are the states that were stable in r²SCAN or might become so, with any other spin that lay lowest in PBEsol but that neither of the two could hold, and the hybrid hasn't tested any other charge. The valence-band top is the perfect cell's highest level, moved by r²SCAN's step from its k-point to the true top, and the gap of 3.8 eV is DD-RSH-CAM's by our DFT code. DD-RSH-CAM's share of exact exchange falls from 100% at short range to 19% at long range, which is the inverse of the crystal's electronic permittivity, and is half way between at 0.4 Å.", "As the Fermi level rises through the gap, the defect's charge goes from +1 to 0. (+1/0) lies 3.39 eV above the valence-band top and 0.44 eV below the conduction-band bottom. No negative state was found to be stable in the gap (but no starting structure put a second electron into the first one's distortion).", "Counting from the valence-band top, the study from r²SCAN's energies, in HSE06's gap of 3.2 eV, has (+1/0) at 2.84 eV. That puts (+1/0) 0.41 eV below HSE06's conduction-band bottom. That study's energy at a charge of 0 isn't plain r²SCAN's, whose self-interaction tends to spread a carrier. The trapped electron's energy is taken from its orbital, as calculated in the same structure without that carrier.", "At a charge of +1, it has 4 O at 2.05 to 2.09 Å and 1 Se at 2.70 Å, where Sc had 4 O at 2.04 to 2.11 Å and 1 Se at 2.73 Å. At a charge of 0, with one unpaired electron and 70% of the atoms' spin on one Zr, it has 4 O at 2.10 to 2.17 Å and 1 Se at 2.74 Å, where Sc had 4 O at 2.04 to 2.11 Å and 1 Se at 2.73 Å.", "At a charge of +1, DD-RSH-CAM leaves a force of 0.9 eV/Å, net of any in the perfect cell, on an atom, so that state might gain up to some tenths of an eV by relaxing. With self-interaction taken out, the study in r²SCAN traps an electron 0.41 eV from the conduction-band bottom, at a charge of 0. Methods can differ by half an eV or more on such a carrier, even on one structure.", "Where Zr has a partly filled d or f shell, its levels are less sure, since its structures and spins come from semilocal functionals, and a hybrid too can misplace such a shell. At a charge of −1 the extra electrons spread widely from each of the search's usual starting structures that settled in PBEsol, whose conduction band lies too low. So four distorted starting structures were relaxed again at a k-point where that band lies 0.41 eV higher. None gave a settled structure with those electrons localised in the gap. A DX centre isn't ruled out."]}, "run_times": {"this_property": ["Our DFT code, r²SCAN DFPT permittivity and Born charges with their ground state (10 atoms, 54 k-points, further k-points of its own for the field's response): 19 s on 16 vCPUs (AMD EPYC).", "Our DFT code, RPA@r²SCAN dielectric matrix at one q-point with its ground state (10 atoms, 4 k-points, 717 empty bands, 150 eV screening cutoff): 13 s on 16 vCPUs (AMD EPYC).", "Our DFT code, DD-RSH-CAM single point (10 atoms, 54 k-points): 57 s on 16 vCPUs (AMD EPYC).", "Our DFT code, DD-RSH-CAM's screened stand-in single point with band energies (10 atoms, 54 k-points, bands at 3 k-points): 69 s on 16 vCPUs (AMD EPYC).", "Our DFT code, r²SCAN single point (10 atoms, 54 k-points): 9 s on 4 vCPUs (AMD EPYC).", "Our DFT code, HSE06 single point with band energies (10 atoms, 54 k-points, bands at 3 k-points): 46 s on 16 vCPUs (AMD EPYC).", "Our DFT code, r²SCAN single point with band energies (10 atoms, 120 k-points, bands at 4 k-points): 12 s on 4 vCPUs (AMD EPYC).", "Our DFT code, r²SCAN DFPT Γ-point phonons, permittivity and Born charges with their ground state (10 atoms, 54 k-points, further k-points of its own for the field's response): 26 s on 16 vCPUs (AMD EPYC).", "pydefect, finite-size charge corrections, 14 runs: 2 to 4 s each on 4 vCPUs, summing to 32 s.", "Its runs, timed or not, include those on the perfect crystal, and the semilocal search for the defect's structures."]}}